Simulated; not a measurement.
{"formula": "EuRh2GeSi", "space_group": "I4mm", "property": "relaxed structure and formation energy", "method": {"name": "r²SCAN", "program": "dft", "known_error": "On alloys and other crystals with few anions or none in our tests, it missed measured formation enthalpies by 0.05 eV per atom and volumes by 1.5% on average. Its competing phases and elements may have used any of our builds. Put on one zero, their energies agreed within 0.13 meV per atom in nine of ten, but about one magnetic run in fifty ended in another state."}, "notes": ["A learned potential took the relaxation's first steps, and DFT finished it. No distortion of lower symmetry was looked for, except any that an order of spins or orbitals brings, so the crystal may be unstable against one.", "The hull is built from a list of measured and predicted phases of these elements, in the same method. Most of those were relaxed by a learned potential and then loosely by DFT, which in a few left the potential's cell as it was.", "In our tests the cohesive energies of 22 transition metals missed by 0.4 eV per atom on average, and a compound carries its elements' errors in proportion.", "The states at the Fermi level are averaged over about 0.1 eV.", "Our list of phases has no other structure of this formula, so none was compared.", "r²SCAN puts Eu's filled 4f levels too high, which narrows the gap of a compound of divalent Eu or closes it, and its volume can be 5% too small. It also binds trivalent Eu too weakly, by about 0.6 eV for each Eu atom beyond its usual error, in our test against measurement.", "r²SCAN can choose the wrong magnetic order in a metal."], "caution": "Some of these results are doubtful; see the notes after them.", "values": {"formation_energy_eV_per_atom": -0.986, "energy_above_hull_meV_per_atom": 0, "cohesive_energy_eV_per_atom": 5.31, "band_gap_eV": 0.0, "states_at_fermi_level_per_eV_per_atom": 0.51, "unenhanced_sommerfeld_coefficient_mJ_per_K2_per_mol_of_atoms": 1.21, "density_g_per_cm3": 8.6, "volume_Å3_per_atom": 17.71, "magnetic_order": "ferromagnetic", "kind_of_order_is_decided_in_this_method": false, "net_moment_μB_per_formula_unit": 6.97, "dimensions_of_bonding": 3, "is_polar": true, "nearest_neighbours_Å": {"Rh–Si": 2.37, "Rh–Ge": 2.47, "Eu–Ge": 3.19}, "neighbours": {"Eu": "4 Ge at 3.19 Å, 4 Si at 3.23 Å and 8 Rh (4 at 3.28 and 4 at 3.36 Å) [1 more Si at 3.82 Å]", "Rh": "2 Si at 2.37 Å, 2 Ge at 2.47 Å, 4 Rh at 2.92 Å and 4 Eu (2 at 3.28 and 2 at 3.36 Å)", "Ge": "4 Rh at 2.47 Å, 1 Si at 2.69 Å and 4 Eu at 3.19 Å", "Si": "4 Rh at 2.37 Å, 1 Ge at 2.69 Å and 4 Eu at 3.23 Å [1 more Eu at 3.82 Å]"}, "lowest_mixture_of_other_formulas": [{"formula": "Eu2Rh4GeSi3", "space_group": "P4mm", "share_of_atoms": 0.667, "formation_energy_eV_per_atom": -1.024, "structure_is_by_analogy": true}, {"formula": "EuRh2Ge2", "space_group": "I4/mmm", "share_of_atoms": 0.333, "formation_energy_eV_per_atom": -0.897, "structure_is_from": "the Materials Project"}], "energy_above_that_mixture_meV_per_atom": -3}, "structure": {"cell": {"a": 4.123, "c": 10.42}, "sites": [["Eu", "2a", 0, 0, 0], ["Rh", "4b", 0, 0.5, 0.245], ["Ge", "2a", 0, 0, 0.3752], ["Si", "2a", 0, 0, 0.6334]], "relaxed_in": "r²SCAN", "before_relaxation": {"source": "a calculated one from the Open Quantum Materials Database", "space_group": "I4mm", "cell": {"a": 4.153, "c": 10.375}, "sites": [["Eu", "2a", 0, 0, 0], ["Rh", "4b", 0, 0.5, 0.2458], ["Ge", "2a", 0, 0, 0.3774], ["Si", "2a", 0, 0, 0.6335]]}}, "notes_on_the_results": {"notes": ["The formation energy is relative to distorted bcc Eu (antiferromagnetic in r²SCAN), fcc Rh, diamond Ge and diamond Si.", "The relaxed crystal is itself among the listed phases, one built by analogy with a form of CeRh₂GeSi.", "The magnetic order is undecided, since the lowest states are too close to rank with confidence."]}, "run_times": {"relaxation_and_ground_state": ["The learned potential PET-OMat, first guess at the structure, which DFT may not use (5 atoms): 8 s on 4 vCPUs (Intel Xeon).", "r²SCAN single point, 7 runs (spin-polarised): from 11 s (5 atoms, 128 k-points) to 56 s (10 atoms, 486 k-points) on 4 vCPUs (Intel Xeon), summing to 3.7 min.", "r²SCAN single point (10 atoms, 288 k-points, spin-polarised, light settings): 18 s on 16 vCPUs (Intel Xeon).", "r²SCAN relaxation (5 atoms, 512 k-points, spin-polarised, 5 steps): 14 s on 16 vCPUs (Intel Xeon).", "r²SCAN single point with band energies (5 atoms, 972 k-points, bands at 210 k-points, spin-polarised): 19 s on 16 vCPUs (Intel Xeon).", "Together these used 29 vCPU-minutes."]}}